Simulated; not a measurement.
{"formula": "SrZn2As2", "space_group": "P-3m1", "property": "point defect", "of": {"defect": "Zn vacancy"}, "method": {"name": "HSE06 supercell at one k-point, with the atoms held where r²SCAN left them after a search in PBEsol, and corrected for its size", "program": "VASP 6.6.1, with our DFT code for the band gap and the permittivities, and pydefect 0.10.1 for the correction", "known_error": "This sort of defect wasn't checked systematically, but donors' levels deeper than 0.1 eV were 0.3 eV from measured ones on average, and anion vacancies' 0.5 eV."}, "notes": ["Charges from +4 to −2 were calculated, in a supercell of 50 atoms whose images lie 10.3 Å apart. There, at one mean-value k-point, away from Γ, VASP relaxed 27 defect structures with PBEsol, and then, with r²SCAN, the best at each charge that the defect held. A relaxation stops, often at its first step in the second functional, once it is predicted to gain under 4 meV more in the first or 8 meV in the second, and that gain is counted. One that runs out of steps may have up to 50 meV left. The size correction (after Kumagai and Oba) uses a static permittivity of 17 to 20 by axis.", "At a charge of 0 or above, the vacancy's holes can bond the anions around it in many ways. So further starting structures brought those anions together, or moved one towards the empty site. The most promising new structures, if any, were also relaxed in r²SCAN, and count where it finds them clearly lower. A still lower one isn't ruled out.", "A shallow level's depth isn't the hybrid's own, since the model takes its mass and permittivity from the study in r²SCAN."], "caution": "Some of these results are doubtful; see the notes after them.", "values": {"host_band_gap_eV": 1.14, "stable_charges": [0, -1, -2], "transition_levels": [{"charges": "0/-1", "above_valence_band_eV": 0.01, "below_conduction_band_eV": 1.13, "kind": "shallow acceptor"}, {"charges": "-1/-2", "above_valence_band_eV": 0.06, "below_conduction_band_eV": 1.08, "kind": "shallow acceptor"}]}, "structure": {"cell": {"a": 4.214, "c": 7.271}, "sites": [["Sr", "1a", 0, 0, 0], ["Zn", "2d", "1/3", "2/3", 0.3713], ["As", "2d", "1/3", "2/3", 0.7278]], "relaxed_in": "r²SCAN", "starting_structure": "a calculated one from the Materials Project"}, "ground_state": {"method": "r²SCAN", "program": "our DFT code", "energy_above_hull_meV_per_atom": 0, "magnetic_order": "none"}, "notes_on_the_results": {"notes": ["VASP then ran HSE06 on two of the defect's structures and on the perfect cell, with the atoms held. Those are the states that were stable in r²SCAN or might become so, and the hybrid hasn't tested any other charge. The valence-band top is the perfect cell's highest level, moved by r²SCAN's step from its k-point to the true top, and the gap of 1.1 eV is HSE06's by our DFT code.", "As the Fermi level rises through the gap, the defect's charge goes from 0 to −1, then −2. (0/−1) is shallow: no deeper state of its hole was found, and a hydrogen-like model with a calculated band mass of 0.37 free-electron masses binds it by roughly 0.015 eV. (−1/−2) is shallow: no deeper state of its hole was found, and a hydrogen-like model with a calculated band mass of 0.37 free-electron masses binds it by roughly 0.06 eV. No positive state was found to be stable in the gap.", "Counting from the valence-band top, the study from r²SCAN's energies, in the same gap, has (0/−1) shallow, about 0.015 eV from the valence-band top by a hydrogen-like model; (−1/−2) shallow, about 0.06 eV from the valence-band top by a hydrogen-like model.", "At a charge of −2, its 4 nearest As (at first 2.54 to 2.59 Å away) move about 0.05 Å outwards, and its 3 nearest Zn (at first 3.07 Å away) move about 0.15 Å inwards.", "In HSE06 some of the charge is in a band at a charge of −1, so that state is left out.", "These further numbers aren't settled. A state at a charge of −1 isn't counted, since some of the charge is in a band. If it is counted, then by HSE06's own states, at −1 and −2, (−1/−2) lies 0.09 eV above the valence-band top. The energy of so spread a hole depends on the cell. At its one k-point, the perfect crystal's highest filled level lies 0.43 eV below the valence-band top, and the hole gains up to 0.12 eV by exchange with itself.", "The remaining notes are on the crystal's structure and ground state.", "Learned potentials relaxed some other structures of this formula and put them higher, and DFT didn't calculate them, so one may still be lower.", "At its size, the gap in r²SCAN is typically 20 to 40% too narrow, by our tests, and can be under half the real one."]}, "run_times": {"this_property": ["Our DFT code, r²SCAN single point (5 atoms, 144 k-points): 5 s on 4 vCPUs (Intel Xeon 6975P-C).", "Our DFT code, HSE06 single point with band energies (5 atoms, 196 k-points, bands at 2 k-points): 94 s on 16 vCPUs (AMD EPYC 7R43).", "Our DFT code, r²SCAN single point with band energies (5 atoms, 196 k-points, bands at 4 k-points): 3 s on 4 vCPUs (Intel Xeon 6975P-C).", "Our DFT code, r²SCAN DFPT Γ-point phonons, permittivity and Born charges with their ground state (5 atoms, 375 k-points, further k-points of its own for the field's response): 43 s on 16 vCPUs (AMD EPYC).", "pydefect, finite-size charge corrections, 29 runs: 2 to 5 s each on 4 vCPUs, summing to 82 s.", "Its runs, timed or not, include those on the perfect crystal, and the semilocal search for the defect's structures."]}}